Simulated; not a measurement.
{"formula": "Pd(AsF6)Cl", "space_group": "P1", "property": "Bader charges", "method": {"name": "r²SCAN+rVV10, with Bader's analysis of the density", "program": "our DFT code", "known_error": "In our tests on over 100 crystals, our DFT code's and VASP's mean charges of an element differed by 0.01 e in the median, and by about 0.3 e at most, in perchlorates, where our DFT code's match a calculation with all the electrons."}, "notes": ["A Bader charge is not an oxidation state: in a salt it's usually smaller, and in an alloy it also counts how the atoms share the space.", "Our own script averages the atoms' charges, and gives any maximum of the density on a bond between two like atoms of a non-metal or metalloid to those atoms."], "caution": "The crystal's structure or ground state is in some doubt; see the notes after the results.", "structure": {"cell": {"a": 4.487, "b": 5.091, "c": 5.653, "alpha": 96.94, "beta": 93.57, "gamma": 100.78}, "sites": [["Pd", "1a", 0, 0, 0], ["As", "1a", 1.0061, 0.4781, 0.5294], ["Cl", "1a", 0.4909, 0.9345, 0.0765], ["F", "1a", 0.1248, 0.351, 0.2433], ["F", "1a", 0.2994, 0.3826, 0.6843], ["F", "1a", 0.2272, 0.7879, 0.5165], ["F", "1a", 0.787, 0.1705, 0.5573], ["F", "1a", 0.7114, 0.5676, 0.3741], ["F", "1a", 0.8834, 0.6152, 0.8106]], "relaxed_in": "r²SCAN+rVV10", "starting_structure": "a calculated one from the Alexandria database"}, "values": {"mean_charges_e": {"Pd": 1.0, "As": 3.25, "Cl": -0.26, "F": -0.66}, "mean_basin_volumes_Å3": {"Pd": 17.5, "As": 5.1, "Cl": 24.1, "F": 13.1}}, "ground_state": {"method": "r²SCAN+rVV10", "program": "our DFT code", "energy_above_hull_meV_per_atom": 91, "magnetic_order": "none"}, "repeats": [{"of": "Bader's analysis", "report": ["The program critic2 divided VASP's r²SCAN+rVV10 density of our DFT code's structure among the atoms by Bader's method.", "Bader charges, in e, as each element's mean: Pd +1.00, As +3.25, Cl −0.26 and F −0.66."]}], "notes_on_the_results": {"notes": ["The remaining notes are on the crystal's structure and ground state.", "The crystal's relaxation moved far from the starting structure.", "In r²SCAN+rVV10, a gap as narrow as this crystal's is often half the real one, or less."]}, "run_times": {"this_property": ["Our DFT code, r²SCAN+rVV10 single point with Bader charges (9 atoms, 336 k-points): 8 s on 16 vCPUs (AMD EPYC)."]}}